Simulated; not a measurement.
{"formula": "NiTiWO6", "space_group": "P-31c", "property": "Bader charges", "method": {"name": "r²SCAN+U (U = 2.4 eV on Ni, 1.4 eV on Ti and 3 eV on W), with Bader's analysis of the density", "program": "our DFT code", "known_error": "In our tests on over 100 crystals, our DFT code's and VASP's mean charges of an element differed by 0.01 e in the median, and by about 0.3 e at most, in perchlorates, where our DFT code's match a calculation with all the electrons."}, "notes": ["A Bader charge is not an oxidation state: in a salt it's usually smaller, and in an alloy it also counts how the atoms share the space.", "Our own script averages the atoms' charges, and gives any maximum of the density on a bond between two like atoms of a non-metal or metalloid to those atoms.", "The values leave out spin–orbit coupling.", "The remaining notes are on the crystal's structure and ground state.", "In our tests on oxides of divalent Mn or Ni, the gap in r²SCAN with a U was mostly too narrow, by up to 1.8 eV.", "r²SCAN+U can choose the wrong magnetic order, or give one to a crystal that really has none."], "structure": {"cell": {"a": 5.035, "c": 8.81}, "sites": [["Ni", "2b", 0, 0, 0], ["Ti", "2c", "1/3", "2/3", 0.25], ["W", "2d", "2/3", "1/3", 0.25], ["O", "12i", 0.0061, 0.3534, 0.6326]], "relaxed_in": "r²SCAN+U (U = 2.4 eV on Ni, 1.4 eV on Ti and 3 eV on W)", "starting_structure": "a calculated one from the Alexandria database"}, "values": {"mean_charges_e": {"Ni": 1.45, "Ti": 2.37, "W": 3.19, "O": -1.17}, "mean_basin_volumes_Å3": {"Ni": 9.3, "Ti": 6.7, "W": 8.5, "O": 12.0}}, "ground_state": {"method": "r²SCAN+U", "program": "our DFT code", "energy_above_hull_meV_per_atom": 91, "magnetic_order": "antiferromagnetic"}, "run_times": {"this_property": ["Our DFT code, r²SCAN+U single point with Bader charges (18 atoms, 320 k-points, spin-polarised): 35 s on 16 vCPUs (AMD EPYC)."]}}